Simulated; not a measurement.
{"formula": "Fe3Pt", "space_group": "Pm-3m", "property": "dilute substitutional solute", "of": {"solute": "Cu"}, "method": {"name": "r²SCAN supercell, relaxed in a fixed cell and corrected for its strain", "program": "dft", "known_error": "In pure non-magnetic metals, plain r²SCAN missed 22 measured heats of solution by 0.13 eV on average and up to 0.5, 32 changes of volume by 0.6 Å³ and up to 3.8, with transition metals' the worst, and 18 bindings with a vacancy by 0.07 eV and up to 0.2, and all three heats at saturation were 0.3 to 0.7 eV too high; no compound was checked; no magnet was checked in this functional."}, "notes": ["One atom of Cu took the place of one of Fe or Pt in a ferromagnetic supercell of 64 atoms that repeats every 10.6 Å, and the atoms were relaxed in the fixed cell. Each of two unlike sites was calculated.", "The values leave out spin–orbit coupling.", "The remaining notes are on the crystal's structure and ground state.", "A real form can lie above another if it is made at high pressure or temperature. DFT can also misrank two forms, as r²SCAN puts rutile above anatase, and hcp Co above bcc.", "r²SCAN puts the magnetic metals Cr, Fe and Co too low in energy beside many of their compounds, so one that has been made can seem unstable, most of all where that element is among its competing phases.", "r²SCAN can give a metal moments that are too large, or that the real one lacks, and can choose the wrong order."], "caution": "Some of these results are doubtful; see the notes after them.", "structure": {"cell": {"a": 3.746}, "sites": [["Fe", "3c", 0, 0.5, 0.5], ["Pt", "1a", 0, 0, 0]], "relaxed_in": "r²SCAN", "starting_structure": "a measured one from the Crystallography Open Database"}, "values": {"heat_of_solution_from_its_element_eV": null, "heat_of_solution_at_saturation_eV": null, "change_of_volume_Å3_per_solute_atom": null}, "ground_state": {"method": "r²SCAN", "program": "dft", "energy_above_hull_meV_per_atom": 52, "magnetic_order": "ferromagnetic"}, "notes_on_the_results": {"notes": ["With the Cu on Fe, a check fails. The crystal itself has a lower form, into which the defect lets it relax. With the atom put back, the supercell of 64 atoms relaxes to 11 meV per atom under the crystal, or 0.68 eV in all. There Fe has moved furthest, by 0.20 Å, and to within 0.1 Å the space group is Im-3. So the numbers below are only as calculated, and none counts as a value.", "Its heat of solution on Fe is 0.04 eV, counted from fcc Cu (space group Fm-3m). By these energies the host lies above a mixture of other phases, and so can't grow in equilibrium. The conditions that those would set stand in for its growth, with a chemical potential, counted from the element at 0 K, of −0.07 eV for Fe. The heat would be 0.53 eV on Pt. At saturation the heat on Fe is 0.05 eV, with chemical potentials, counted from the elements at 0 K, of −0.01 eV for Cu and −0.07 eV for Fe, in equilibrium with solid FePt from the Materials Project and solid FePt₂Cu from OQMD. That heat depends on how stable solid FePt₂Cu really is, for which only a predicted structure was used. The higher the heat at saturation, the less dissolves. The host lies 50 meV per atom above its competing phases of other formulas, and is taken as level with them for the chemical potentials, which is a convention: setting them by the host and some of those phases could move a heat by many times that much.", "With the Cu on Fe, relaxing moves the nearest atoms: 8 Fe by between 0.07 Å inwards and 0.07 Å outwards; 4 Pt by 0.03 Å inwards. The Cu ends 0.06 Å off the site, and as nearest neighbours has 8 Fe at 2.57 to 2.68 Å and 4 Pt at 2.62 Å. By the cell's stress and the host's bulk modulus, each atom of Cu would hardly change the crystal's volume, by −0.2 Å³. The solute is set against the supercell relaxed without it, which lies 0.68 eV under the undistorted crystal. The Cu has a moment of 0.13 μB, along the host's. It changes the crystal's net moment by −4.11 μB.", "On Pt the Cu would change the volume by −4.5 Å³, has next to no moment, and has 12 Fe at 2.60 Å.", "No site between the atoms was calculated. Each cell was relaxed again after the Cu had been pushed 0.3 Å off its place, so that no symmetry could hold it. That lowered the cell's energy by 0.41 eV for the lone Cu on Fe, and the results above are for that form. A lower form may still have been missed. Zero-point motion and the entropy of vibrations are left out.", "The remaining notes are on the crystal's structure and ground state.", "The crystal lies 52 meV per atom above another structure of this formula, one from Alexandria in space group Pm-3n."]}, "run_times": {"this_property": ["Choice of a supercell: 3 s on 16 vCPUs (AMD EPYC).", "r²SCAN single point (4 atoms, 3,456 k-points, spin-polarised): 11 s on 4 vCPUs (AMD EPYC).", "r²SCAN single point, 2 runs (4 atoms, 3,456 k-points, spin-polarised): 13 to 15 s each on 4 vCPUs (AMD EPYC).", "r²SCAN single point, 9 runs (64 atoms, spin-polarised): from 36 s (3×3×3 k-mesh) to 3.4 min (6×6×6 k-mesh) on 16 vCPUs (AMD EPYC), summing to 17 min.", "r²SCAN single point, 2 runs (64 atoms, 6×6×6 k-mesh, spin-polarised): 11 to 17 min each on 32 vCPUs (Intel Xeon).", "r²SCAN relaxation in a fixed cell, 7 runs (64 atoms, 3×3×3 k-mesh, spin-polarised): from 39 s (4 steps) to 8.2 min (11 steps) on 16 vCPUs (AMD EPYC), summing to 20 min.", "Together these used 25 vCPU-hours.", "Its runs, timed or not, include those on the perfect crystal, but not any shared ones behind its elements' energies and its competing phases."]}}